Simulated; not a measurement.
{"formula": "Cu3N", "space_group": "Pm-3m", "property": "point defect", "of": {"defect": "P on N's site"}, "method": {"name": "r²SCAN supercell at one k-point, searched from several starting structures in PBEsol, corrected for its size, and set against HSE06's band edges", "program": "VASP 6.6.1, with our DFT code for the band edges and the permittivity, and pydefect 0.10.1 for the correction", "known_error": "This sort of defect wasn't checked systematically, but donors' levels deeper than 0.1 eV were 0.4 eV from measured ones on average, and anion vacancies' 0.6 eV; formation energies were 0.5 eV off for Schottky and Frenkel pairs, nearly all in halides, and a like calculation of neutral oxygen vacancies was 0.8 eV off."}, "notes": ["Charges from +2 to −2 were calculated, in a supercell of 64 atoms whose images lie 10.7 Å apart. There, at one mean-value k-point, away from Γ, VASP relaxed eleven defect structures with PBEsol, and then, with r²SCAN, the best at each charge that the defect held. A relaxation stops, often at its first step in the second functional, once it is predicted to gain under 4 meV more in the first or 8 meV in the second, and that gain is counted. One that runs out of steps may have up to 50 meV left. The size correction (after Kumagai and Oba) uses a static permittivity of 12.9.", "Aligned by the mean electrostatic potential, HSE06's valence-band top lies 0.70 eV below r²SCAN's, and its conduction-band bottom 0.09 eV below r²SCAN's, whose gap is 0.25 eV with the supercell's settings. Unless it is said below, a deep level stays put while those edges move, so its depth changes by that edge's shift.", "An electron that might trap itself beside it wasn't sought. Only the nearest neighbours are listed, so longer bonds may be left out."], "caution": "Some of these results are doubtful; see the notes after them.", "structure": {"cell": {"a": 3.788}, "sites": [["Cu", "3c", 0, 0.5, 0.5], ["N", "1b", 0.5, 0.5, 0.5]], "relaxed_in": "r²SCAN", "starting_structure": "a measured one from the Crystallography Open Database"}, "values": {"host_band_gap_eV": 0.87, "stable_charges": [0], "transition_levels": [], "formation_energy_with_fermi_level_at_valence_band_top_eV": {"0": 2.35}, "formation_energy_with_fermi_level_in_mid_gap_eV": 2.35, "growth_for_these_energies": {"chemical_potentials_from_elements_at_0_K_eV": {"P": -1.12, "N": 0.0}, "in_equilibrium_with": ["the phases into which the crystal would decompose, in its place", "elemental Cu", "solid P₃N₅ from the Materials Project"]}}, "ground_state": {"method": "r²SCAN", "program": "our DFT code", "energy_above_hull_meV_per_atom": 242, "magnetic_order": "none"}, "notes_on_the_results": {"notes": ["The defect is neutral at every Fermi level, with no level in the gap.", "At a charge of 0, it has 6 Cu at 2.05 to 2.07 Å, where N had 6 Cu at 1.89 Å.", "By these energies the crystal can't form from N₂ at 1000 K and 1 bar (−1.03 eV for N), so, of the growths that its competing phases allow, the one that needs the least of that gas is taken, whether or not it is the best. These energies put the crystal 238 meV per atom above its competing phases of other formulas, so it is taken as level with them, which narrows the chemical potentials' range or fixes them.", "No growth is in equilibrium with so unstable a crystal. Its own atoms' chemical potentials are on average 0.24 eV higher than those that are used, and one element's may be several times that, which would shift the formation energies, but not the levels.", "The remaining notes are on the crystal's structure and ground state.", "Learned potentials relaxed some other structures of this formula and put them higher, and DFT didn't calculate them, so one may still be lower.", "In r²SCAN, a gap as narrow as this crystal's is often half the real one, or less."]}, "run_times": {"this_property": ["Our DFT code, r²SCAN single point (4 atoms, 256 k-points): 4 s on 4 vCPUs (AMD EPYC).", "Our DFT code, HSE06 single point with band energies (4 atoms, 256 k-points, bands at 1 k-point): 12 s on 16 vCPUs (AMD EPYC).", "Our DFT code, HSE06 single point (4 atoms, 256 k-points): 6 s on 16 vCPUs (AMD EPYC).", "Our DFT code, r²SCAN single point with band energies (4 atoms, 500 k-points, bands at 4 k-points): 5 s on 4 vCPUs (AMD EPYC).", "Our DFT code, r²SCAN DFPT Γ-point phonons, permittivity and Born charges with their ground state (4 atoms, 500 k-points, 5,324-point k-mesh for the density and further k-points of its own for the field's response): 89 s on 4 vCPUs (Intel Xeon).", "pydefect, finite-size charge corrections, 10 runs: 2 to 4 s each on 4 vCPUs (AMD EPYC), summing to 29 s.", "Its runs, timed or not, include those on the perfect crystal, and any on an element, but not those behind its hull of competing phases."]}}